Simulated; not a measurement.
{"formula": "Si2SeS3", "space_group": "Cm", "property": "infrared spectrum", "method": {"name": "r²SCAN+rVV10, from the harmonic vibrations at Γ and the Born charges, with the response to a field in r²SCAN", "program": "dft", "known_error": "In our tests of r²SCAN on 200 measured infrared and Raman lines of 41 crystals, half of the frequencies were within 1.6% and nine in ten within 7%, soft ones worst, but no intensity was compared with a measurement."}, "notes": ["By symmetry, the optical modes are 9A′ + 6A″, seen in both Raman and infrared spectra.", "Only a few kinds of bond are examined in naming a mode's motion, so it may also stretch others.", "The lines are at their harmonic, transverse frequencies. Stability away from Γ wasn't calculated. Intensities are areas, averaged over directions and for a mole of the formula as it's written. A relative one has the largest as 100. Brackets give the direction of the field that is absorbed. Only the main shares of the kinetic energy are given.", "The remaining notes are on the crystal's structure and ground state.", "The gap in r²SCAN+rVV10 is typically 20 to 30% too narrow, by our tests."], "caution": "Some of these results are doubtful; see the notes after them.", "values": {"infrared_active_lines": 15, "strongest_line_cm-1": 457, "its_intensity_km_per_mol": 1577, "total_intensity_km_per_mol": 2200, "highest_polar_longitudinal_frequency_cm-1": 606, "lines": [{"frequency_cm-1": 69, "symmetry": "A′ (⊥ b)", "relative_intensity": 0, "raman_active": true, "kinetic_energy": "S 58%, Se 39%"}, {"frequency_cm-1": 125, "symmetry": "A′ (⊥ b)", "relative_intensity": 0, "raman_active": true, "kinetic_energy": "S 77%, Se 20%"}, {"frequency_cm-1": 148, "symmetry": "A″ (∥ b)", "relative_intensity": 0, "raman_active": true, "kinetic_energy": "Se 40%, Si 30%, S 29%"}, {"frequency_cm-1": 168, "symmetry": "A′ (⊥ b)", "relative_intensity": 0, "raman_active": true, "kinetic_energy": "S 80%"}, {"frequency_cm-1": 174, "symmetry": "A″ (∥ b)", "relative_intensity": 0, "raman_active": true, "kinetic_energy": "S 53%, Si 46%"}, {"frequency_cm-1": 176, "symmetry": "A′ (⊥ b)", "relative_intensity": 0, "raman_active": true, "kinetic_energy": "S 75%, Se 19%"}, {"frequency_cm-1": 293, "symmetry": "A′ (⊥ b)", "relative_intensity": 0, "raman_active": true, "kinetic_energy": "S 49%, Se 29%, Si 22%"}, {"frequency_cm-1": 308, "symmetry": "A″ (∥ b)", "relative_intensity": 2, "raman_active": true, "kinetic_energy": "S 45%, Si 33%, Se 22%"}, {"frequency_cm-1": 389, "symmetry": "A′ (⊥ b)", "relative_intensity": 0, "raman_active": true, "kinetic_energy": "S 76%, Si 16%"}, {"frequency_cm-1": 403, "symmetry": "A″ (∥ b)", "relative_intensity": 8, "raman_active": true, "kinetic_energy": "S 52%, Si 46%", "motion": "stretches Si–S and Si–Se"}, {"frequency_cm-1": 430, "symmetry": "A″ (∥ b)", "relative_intensity": 0, "raman_active": true, "kinetic_energy": "Si 54%, S 46%", "motion": "stretches Si–S"}, {"frequency_cm-1": 457, "symmetry": "A″ (∥ b)", "relative_intensity": 100, "raman_active": true, "kinetic_energy": "Si 67%, S 33%", "motion": "stretches Si–S"}, {"frequency_cm-1": 531, "symmetry": "A′ (⊥ b)", "relative_intensity": 13, "raman_active": true, "kinetic_energy": "Si 63%, S 32%", "motion": "stretches Si–Se and Si–S"}, {"frequency_cm-1": 576, "symmetry": "A′ (⊥ b)", "relative_intensity": 13, "raman_active": true, "kinetic_energy": "Si 58%, S 41%", "motion": "stretches Si–S"}, {"frequency_cm-1": 604, "symmetry": "A′ (⊥ b)", "relative_intensity": 1, "raman_active": true, "kinetic_energy": "Si 71%, S 28%", "motion": "stretches Si–S"}]}, "structure": {"cell": {"a": 11.173, "b": 5.597, "c": 5.618, "beta": 119.97}, "sites": [["Si", "4b", 0, 0.2472, 0], ["Se", "2a", 0.3722, 0, 0.6461], ["S", "2a", 0.1181, 0, 0.9115], ["S", "2a", 0.6164, 0, 0.3186], ["S", "2a", 0.8865, 0, 0.1012]], "relaxed_in": "r²SCAN+rVV10", "starting_structure": "a calculated one from the Open Quantum Materials Database"}, "ground_state": {"method": "r²SCAN+rVV10", "program": "dft", "energy_above_hull_meV_per_atom": 13, "magnetic_order": "none"}, "notes_on_the_results": {"notes": ["The Born charges, as means over directions and each element's atoms, are 2.39 for Si, −0.99 for Se and −1.26 for S. A line's dipole needn't follow from the mean Born charges, since their principal values run from 1.38 to 4.27 for Si, from −1.80 to −0.24 for Se and from −2.28 to −0.36 for S.", "The stiffness against its softest strain is too small, or too uncertain, to tell whether the structure is mechanically stable."]}, "run_times": {"this_property": ["r²SCAN+rVV10 finite-difference Γ-point phonons with their ground state (6 atoms, 4×4×4 k-mesh): 37 s on 16 vCPUs (AMD EPYC).", "r²SCAN DFPT permittivity and Born charges with their ground state (6 atoms, 4×4×4 k-mesh, further k-points of its own for the field's response): 12 s on 16 vCPUs (AMD EPYC).", "Together these used 13 vCPU-minutes."]}}